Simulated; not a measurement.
{"fragment": "CH3CH(CH3)NH", "formula": "C3H8N", "face": "CoSi₂(111)", "about": "Part of a network of reactions for the thermal atomic layer deposition of CoSi2 on itself. The slab was cut from the crystal at rev-vdW-DF2's lattice (a = 5.349 Å), and is 10.7 Å thick, with its lowest 50% of atoms held and Si outermost. In rev-vdW-DF2 it had the lowest surface energy of 18 endings of 9 low-index faces that aren't polar, each in its smallest cell, at chemical potentials midway between those of the film's equilibria with its two neighbouring solids. In rev-vdW-DF2's tests of this slab with Cl, CO and an adatom, a finer k-mesh than the energies' moved an energy of adsorption by up to 0.02 eV (1.6%), a wider cell (where the site was the same) by 0.01 eV (1.2%), and more held layers by 0.09 eV (7.5%), where the percentages are of those energies' mean size.", "method": "Plane-wave PAW DFT. rev-vdW-DF2 made the structures and vibrations, from starts that learned potentials proposed, and r²SCAN+rVV10, optB88-vdW and RPBE are single points on those structures. optB88-vdW is close kin to rev-vdW-DF2, so their agreement shows little, and RPBE has no dispersion, so it binds large fragments too weakly. A star marks what is adsorbed. Each fragment is alone in its cell on a clean face, where a film that grows is crowded and rough. Energies are electronic, with no zero-point energy unless they say so. The slab is Co36Si72, with its lowest 54 atoms held, in a cell of 1.12 nm² by 27.5 Å, with a dipole correction. Its k-mesh is 2×2 shifted for structures and 3×3 shifted for energies, which are extrapolated from a Gaussian smearing of 0.2 eV. Each energy had a search for lower electronic states. rev-vdW-DF2's also tested for a magnet, and the other methods have spin only where it found one. Free molecules and solids were relaxed in rev-vdW-DF2 too, in cells and meshes of their own, and each method has one cutoff for them and the slab. Atoms count as bonded within 1.22 times the sum of their covalent radii plus 0.1 Å, and hollows of different stacking aren't told apart. Wavenumbers are with the slab held still, so by the reduced mass the stretch of a bond to one of its atoms is too low, by up to about half where that atom is much the lighter.", "search": "The learned potential PET-MAD relaxed 112 starts, which were made by docking it at random sites. It then tried 64 changes to the lowest. Another learned potential relaxed 144 more starts. DFT relaxed 2 of the proposed structures.", "known_errors": ["Against 9 binding energies of H, O and small molecules on Ru, Rh and Ir, derived from measurements, the mean absolute error was 0.33 eV (29% of the mean size) in rev-vdW-DF2, 0.49 (43%) in r²SCAN+rVV10, 0.33 (29%) in optB88-vdW and 0.29 (25%) in RPBE. In rev-vdW-DF2, all of them were too strong. RPBE's error is mostly that of NH₃ and two alkanes, which it binds too weakly or not at all. In rev-vdW-DF2, 7 differences between them of over 0.2 eV (0.61 on average) were 25% off, and 100% had the right sign. So rev-vdW-DF2 missed our pass mark (0.2 eV and 25%, with differences under 50% off and 85% right in sign). Trends between faces are barely tested. No measured case had a halogen, a precursor or a large ligand, or was on Mo or a compound.", "A random 75 early fragments were searched again, about three times as hard and from another seed. In rev-vdW-DF2 that found a state over 0.1 eV lower (3% of a mean formation energy) in 6 of them, by at most 0.8 eV. The larger ones among them had had about 50 to 65 starts on PET-MAD, where later ones have 112."], "first_starts_that_became_something_else_on_PET-MAD": {"CH3C(CH3)NH* + H*": 1}, "formation_energy_eV": {"reaction": "3 CH4(g) + NH3(g) → CH3CH(CH3)NH* + 3.5 H2(g)", "rev-vdW-DF2": 0.89, "r²SCAN+rVV10": 0.94, "optB88-vdW": 0.85, "RPBE": 2.24, "range": "1.39 eV, 113% of their mean size (0.09 eV without RPBE)", "signs": "agree"}, "in_rev-vdW-DF2": {"bonded": "N to 1 Co and 1 Si", "bonds_to_the_slab_Å": {"N11–Si(s)": [1.8], "N11–Co(s)": [2.08]}, "own_bonds_Å": {"C1–C5": 1.52, "C5–C7": 1.53, "C5–N11": 1.49}, "bader_charge_e": -0.61, "bader_charges_e": {"C1": 0.02, "C5": 0.33, "C7": 0.02, "N11": -1.36}, "work_function_eV": {"clean": 5.15, "with_it": 4.42}, "d_band_centre_of_the_bonded_atoms_when_clean_eV": -1.26, "largest_move_of_a_slab_atom_Å": 0.2, "wavenumbers_cm-1": "55 79 89 185 220 229 254 316 405 505 628 794 833 903 926 937 1083 1112 1138 1267 1298 1349 1360 1369 1425 1429 1444 1449 2922 2929 2936 2991 2999 3012 3018 3301", "poses_and_their_eV_above_it_on_the_structures_mesh": [["N to 1 Co and 1 Si", 0.0], ["N to 1 Co and 1 Si", 0.24]], "structure_Å": "C1 0.00 0.00 3.17; H2 0.51 0.88 3.61; H3 -0.79 0.37 2.50; H4 -0.48 -0.56 3.99; C5 1.00 -0.88 2.43; H6 0.48 -1.75 1.99; C7 2.11 -1.38 3.35; H8 2.80 -2.04 2.81; H9 2.68 -0.54 3.77; H10 1.69 -1.95 4.19; N11 1.59 -0.13 1.29; H12 2.02 0.74 1.64; Co(s) 0.60 0.29 -0.49; Si(s) 2.60 -0.87 0.01"}, "run_times": ["a search for a fragment's poses with the learned potential PET-MAD (120 atoms): 838 s on 16 vCPUs (AMD EPYC).", "relaxations with a learned potential, and not DFT (120 atoms): 28 s on one shared H100.", "rev-vdW-DF2 relaxation of a slab, 3 runs (108 to 120 atoms): 32 to 101 s each on 16 vCPUs (AMD EPYC).", "rev-vdW-DF2 single point on a slab, with a search for lower electronic states, 3 runs (108 to 120 atoms): 19 to 404 s each on 16 vCPUs (AMD EPYC).", "r²SCAN+rVV10 single point on a slab, with a search for lower electronic states, 2 runs (108 to 120 atoms): 115 to 150 s each on 16 vCPUs (AMD EPYC).", "optB88-vdW single point on a slab, with a search for lower electronic states, 2 runs (108 to 120 atoms): 45 to 74 s each on 16 vCPUs (AMD EPYC).", "RPBE single point on a slab, with a search for lower electronic states, 2 runs (108 to 120 atoms): 34 to 35 s each on 16 vCPUs (AMD EPYC).", "rev-vdW-DF2 force constants of an adsorbate by finite differences in the DFT code, 2 runs (120 atoms): 653 to 713 s each on 16 vCPUs (AMD EPYC)."]}